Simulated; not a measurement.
{"series": "Capture at the levels of Al_Hf–F_O in monoclinic HfO₂", "what_changes": "the charge", "about": "These values are gathered from the members' own records, and the series may have further members that aren't given here. A pair of members is compared in the methods that have both. The methods disagree on it if two put it in opposite orders, each by more than any stated margin, and it's otherwise too close to tell if one is within that margin. Signs are counted likewise. A percentage is null where the mean size is within the margin. Agreement between methods doesn't show that they're right.", "quantities": [{"quantity": "the level above the valence band, in eV", "methods_and_checks": ["DFT, in supercells of 120 to 224 sites, with the screened hybrid HSE06, r²SCAN with 1/ε∞ of exact exchange (DD-r²SCAN), the middle-range hybrid HISS and plain r²SCAN. Each has its own band edges and its own curves, along the line between the two charges' minima. A small v is a vacancy. HSE06's levels passed their lab check, missing 55 measured ones, mostly in Si, Ge and GaN, by 0.13 eV on average (10% of the gap), while HISS's and r²SCAN's failed it. HSE06's differences within a host missed by 0.14 eV, nearly their own mean size, its only three in oxides were about 0.4 eV too shallow, and no gate oxide or silicon nitride was checked."], "members": [{"member": "(+2/+1)", "note": "It lies on site 2 of O's 2 kinds (3 Hf at a mean 2.08 Å in the crystal). Its own record has further notes. The search for starts, in HSE06 or r²SCAN, met a state well under its own lowest Al_Hf–F_O(+2), at this charge or another, in which the host had rearranged further or another defect had formed. That state wasn't taken as a start. The search for starts, in HSE06 or r²SCAN, met a state well under its own lowest Al_Hf–F_O(+1), at this charge or another, in which the host had rearranged further or another defect had formed. That state wasn't taken as a start.", "HSE06": 0.26, "DD-r²SCAN": 0.75, "HISS": 0.7}, {"member": "(+1/0)", "note": "It lies on site 2 of O's 2 kinds (3 Hf at a mean 2.08 Å in the crystal). Its own record has further notes. The search for starts, in HSE06 or r²SCAN, met a state well under its own lowest Al_Hf–F_O(+1), at this charge or another, in which the host had rearranged further or another defect had formed. That state wasn't taken as a start.", "HSE06": 0.39, "DD-r²SCAN": 0.86, "HISS": 0.85}], "agreement": {"margin": 0.03, "all methods": {"on_each_member's_sign": {"disagree": 0}, "on_each_pair's_order": {"disagree": 0}}, "DD-r²SCAN against HSE06": {"on_each_member's_sign": {"disagree": 0}, "on_each_pair's_order": {"disagree": 0}, "mean_difference": 0.48, "mean_absolute_difference_as_percent_of_the_mean_size": 147.7, "mean_absolute_difference_in_changes_between_members_as_percent_of_their_mean_size": 15.4}, "HISS against HSE06": {"on_each_member's_sign": {"disagree": 0}, "on_each_pair's_order": {"disagree": 0}, "mean_difference": 0.45, "mean_absolute_difference_as_percent_of_the_mean_size": 138.5, "mean_absolute_difference_in_changes_between_members_as_percent_of_their_mean_size": 15.4}}}, {"quantity": "the mean of the two charges' relaxation energies, in eV", "methods_and_checks": ["DFT, in supercells of 120 to 224 sites, with the screened hybrid HSE06, r²SCAN with 1/ε∞ of exact exchange (DD-r²SCAN), the middle-range hybrid HISS and plain r²SCAN. Each has its own band edges and its own curves, along the line between the two charges' minima. A small v is a vacancy. These missed their lab check: 20 in HSE06, mostly in GaN, were too large by 0.17 eV on average (53% of their mean), as an offset and not a factor, though changes within a host were good to 28%."], "members": [{"member": "(+2/+1)", "note": "It lies on site 2 of O's 2 kinds (3 Hf at a mean 2.08 Å in the crystal). Its own record has further notes. HSE06's, DD-r²SCAN's and HISS's rest on an extended curve.", "HSE06": 1.05, "DD-r²SCAN": 1.22, "HISS": 1.35}, {"member": "(+1/0)", "note": "It lies on site 2 of O's 2 kinds (3 Hf at a mean 2.08 Å in the crystal). Its own record has further notes. HSE06's, DD-r²SCAN's and HISS's rest on an extended curve.", "HSE06": 1.22, "DD-r²SCAN": 1.26, "HISS": 1.37}], "agreement": {"margin": 0.03, "all methods": {"on_each_member's_sign": {"disagree": 0}, "on_each_pair's_order": {"agree": 0, "disagree": 0}}, "DD-r²SCAN against HSE06": {"on_each_member's_sign": {"disagree": 0}, "on_each_pair's_order": {"disagree": 0}, "mean_difference": 0.105, "mean_absolute_difference_as_percent_of_the_mean_size": 9.3, "mean_absolute_difference_in_changes_between_members_as_percent_of_their_mean_size": 76.5}, "HISS against HSE06": {"on_each_member's_sign": {"disagree": 0}, "on_each_pair's_order": {"agree": 0, "disagree": 0}, "mean_difference": 0.225, "mean_absolute_difference_as_percent_of_the_mean_size": 19.8, "mean_absolute_difference_in_changes_between_members_as_percent_of_their_mean_size": 88.2}}}, {"quantity": "the classical barrier to capturing a hole, in eV, where the level is in the gap and the curves give one under 2.5", "methods_and_checks": ["DFT, in supercells of 120 to 224 sites, with the screened hybrid HSE06, r²SCAN with 1/ε∞ of exact exchange (DD-r²SCAN), the middle-range hybrid HISS and plain r²SCAN. Each has its own band edges and its own curves, along the line between the two charges' minima. A small v is a vacancy. These missed their lab check: half of 16 in HSE06 were 0.12 to 2.3 eV where the measured activation energy is under 0.09, so a high one doesn't show that the real capture is slow."], "members": [{"member": "(+2/+1)", "note": "It lies on site 2 of O's 2 kinds (3 Hf at a mean 2.08 Å in the crystal). Its own record has further notes. DD-r²SCAN's and HISS's rest on an extended curve.", "DD-r²SCAN": 0.04, "HISS": 0.08}, {"member": "(+1/0)", "note": "It lies on site 2 of O's 2 kinds (3 Hf at a mean 2.08 Å in the crystal). Its own record has further notes. HSE06's, DD-r²SCAN's and HISS's rest on an extended curve.", "DD-r²SCAN": 0.02, "HISS": 0.05}]}]}